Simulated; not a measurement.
{"formula": "Cu2GeF8", "space_group": "C2/m", "property": "orbital make-up of the electronic states", "method": {"name": "r²SCAN+U+rVV10 (U = 3 eV on Cu), with Löwdin's projections of the states", "program": "our DFT code", "known_error": "In our tests on eleven compounds of Cr to Ni, VASP's U, which acts on other orbitals than our DFT code's, gave the d states 1 to 9 points more of the valence edge, in one made the lowest empty state another band's, and moved the d states' centre up by up to 0.4 eV and the anion's p down by up to 0.6 in the five where those were compared, while another choice of orbitals often changes a share by 10 to 60% of itself."}, "notes": ["Our DFT code projects the states on free atoms' orbitals, made orthogonal by Löwdin's method, and our own script averages over energy, so counts and shares are approximate.", "A shell's centre is the mean energy of the middle 80% of its filled states, over all its element's atoms, and its marks are the means around their 10% and 90% points. Its count includes its share of the bonds, so a formally empty shell has one too.", "What a shell has below the lowest energy that is counted, as in the 2s bands of N, O and F, is left out, so its count can be short.", "Energies are from the valence-band top, and states are counted down to −12 eV, or −17 for Ge 4s. A shell may have gaps between its marks, so its centre is a mean and needn't be a level. Weight in a distant band can pull a mark far out, and the centre too.", "The U lowers the filled states of the shell that it acts on and raises the empty ones, so these figures depend on its size.", "The shares of the highest filled and the lowest empty state are means over any states that are degenerate with them. Those within 0.3 eV can differ, since a flatter band nearby can outweigh that state.", "The rest of the states lies in shells that aren't named, such as most elements' outer s, or in no orbital, as between the atoms. Most metals' empty p shells aren't projected on, so their neighbours' counts and shares take in part of that weight.", "The remaining notes are on the crystal's structure and ground state.", "In our tests on five chlorides and bromides, the gap in r²SCAN with a U was up to 1.5 eV too narrow. We have tested no fluoride, whose gap may be several eV too narrow.", "r²SCAN+U+rVV10 can choose the wrong magnetic order, or give one to a crystal that really has none."], "caution": "The crystal's structure or ground state is in some doubt; see the notes after the results.", "structure": {"cell": {"a": 7.84, "b": 7.089, "c": 4.697, "beta": 103.6}, "sites": [["Cu", "4i", 0.3218, 0, 0.528], ["Ge", "2a", 0, 0, 0], ["F", "4i", 0.1624, 0, 0.7821], ["F", "4i", 0.4439, 0, 0.2352], ["F", "8j", 0.1267, 0.1723, 0.2417]], "relaxed_in": "r²SCAN+U+rVV10 (U = 3 eV on Cu)", "starting_structure": "a calculated one from the Alexandria database"}, "values": {"filled_shells": {"Cu 3d": {"electrons_per_atom": 9.1, "centre_eV": -2.31, "lower_mark_eV": -4.7, "upper_mark_eV": -0.4}, "Ge 4s": {"electrons_per_atom": 0.5, "centre_eV": -8.05, "lower_mark_eV": -8.2, "upper_mark_eV": -6.7}, "Ge 4p": {"electrons_per_atom": 0.7, "centre_eV": -5.07, "lower_mark_eV": -6.2, "upper_mark_eV": -2.6}, "F 2p": {"electrons_per_atom": 5.6, "centre_eV": -2.74, "lower_mark_eV": -5.4, "upper_mark_eV": -0.7}}, "shares_within_0.3_eV_of_the_valence_band_top_percent": {"F 2p": 62, "Cu 3d": 37, "the rest": 1}, "shares_within_0.3_eV_of_the_conduction_band_bottom_percent": {"Cu 3d": 77, "F 2p": 19, "the rest": 3}, "shares_of_the_highest_filled_state_percent": {"F 2p": 62, "Cu 3d": 37, "the rest": 1}, "shares_of_the_lowest_empty_state_percent": {"Cu 3d": 78, "F 2p": 17, "Ge 4s": 1, "the rest": 4}}, "ground_state": {"method": "r²SCAN+U+rVV10", "program": "our DFT code", "energy_above_hull_meV_per_atom": 86, "magnetic_order": "antiferromagnetic"}, "notes_on_the_results": {"notes": ["The remaining notes are on the crystal's structure and ground state.", "The electrons with a U may settle in several states, and this is the lowest that a search found in this cell."]}, "run_times": {"this_property": ["Our DFT code, r²SCAN+U+rVV10 single point with density of states (22 atoms, 75 k-points, 726-point k-mesh for the density of states, spin-polarised): 46 s on 16 vCPUs (AMD EPYC)."]}}